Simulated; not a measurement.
{"step": "C2H6* → C2H5* + H*", "face": "β-Mo₂N(001)", "about": "Part of a network of reactions for the thermal atomic layer deposition of Mo2N on itself. The slab was cut from the crystal at rev-vdW-DF2's lattice (a = 4.244, c = 7.987 Å), and is 10.3 Å thick, with its lowest 67% of atoms held and Mo and N outermost. In rev-vdW-DF2 it had the lowest surface energy of 12 endings with the film's own formula, of 8 low-index faces that aren't polar, each in its smallest cell. In rev-vdW-DF2's tests of this slab with Cl, CO and an adatom, a finer k-mesh than the energies' moved an energy of adsorption by up to 0.03 eV (1.3%), a wider cell (where the site was the same) by 0.01 eV (0.4%), and more held layers by 0.01 eV (0.6%), where the percentages are of those energies' mean size. In rev-vdW-DF2 3.5% of the bulk crystal's phonon modes are imaginary, down to 125i cm⁻¹, so it may distort, though this slab didn't. By that functional's static energies this ending would take up more N wherever the film is stable, so a lone fragment here binds to a face that would probably be partly covered. Vibrations are taken on a rigid slab, so by the reduced mass the stretch of a bond to one of its N, other than H's, can be a quarter or more too low. The film is taken to be this form of the crystal, though it may grow in another, or be amorphous.", "method": "Plane-wave PAW DFT in our DFT code. rev-vdW-DF2 made the structures and vibrations, from starts that learned potentials proposed, and r²SCAN+rVV10, optB88-vdW and RPBE are single points on those structures. optB88-vdW is close kin to rev-vdW-DF2, so their agreement shows little, and RPBE has no dispersion, so it binds large fragments too weakly. A star marks what is adsorbed. Each fragment is alone in its cell on a clean face, where a film that grows is crowded and rough. Energies are electronic, with no zero-point energy unless they say so. The slab is Mo72N36, with its lowest 72 atoms held, in a cell of 1.08 nm² by 27.5 Å, with a dipole correction. Its k-mesh is 2×2 shifted for structures and 3×3 shifted for energies, which are extrapolated from a Gaussian smearing of 0.2 eV. Each energy had a search for lower electronic states. rev-vdW-DF2's also tested for a magnet, and the other methods have spin only where it found one. Wavenumbers are with the slab held still, so by the reduced mass the stretch of a bond to one of its atoms is too low, by up to about half where that atom is much the lighter. Reactants and products are each at their lowest found, and apart, from runs that aren't among those timed here. Free molecules and solids were relaxed in rev-vdW-DF2 too, in cells and meshes of their own, and each method has one cutoff for them and the slab. Atoms count as bonded within 1.22 times the sum of their covalent radii plus 0.1 Å, and hollows of different stacking aren't told apart.", "search": "The learned potential PET-MAD began 18 scans and 40 guesses with the bonds half made, and refined the lowest, which it also tried at 24 other places. Another learned potential climbed from 32 copies of the lowest tops. DFT tried 4 of the lowest paths, and a lower one may exist. Moves between sites and conformers are taken to be faster than the step. One calculator jumped between all these structures, which is the likely cause of any warning on its trajectory's energy.", "known_errors": ["Against 15 barriers of small molecules on Ru, Rh, Ir and NiAl, derived from measurements (three are those of functionals that match molecular beams, one of them RPBE), the mean absolute error was 0.41 eV (46% of the mean size) in rev-vdW-DF2, 0.50 (55%) in r²SCAN+rVV10, 0.35 (39%) in optB88-vdW and 0.16 (18%) in RPBE. On average rev-vdW-DF2 put the 7 from the gas 0.56 eV (77%) too low, the 5 splittings on the surface 0.29 eV (31%) too low and the 3 recombinations 0.28 eV (22%) too high. In rev-vdW-DF2, 29 differences between them of over 0.2 eV (0.87 on average) were 58% off, and 86% had the right sign. So rev-vdW-DF2 missed our pass mark (0.2 eV and 25%, with differences under 50% off and 85% right in sign). RPBE met it. Trends between faces are barely tested. No measured case had a halogen, a precursor or a large ligand, or was on Mo or a silicide.", "A random 162 steps were searched again on PET-MAD alone, about three times as hard and from another seed. In rev-vdW-DF2 its top was over 0.1 eV lower (about 14% of a typical barrier) in 24, and that much higher in 11. Only 10 of the lower ones were converged saddles that lead to the products, and those were at most 0.5 eV lower.", "As a test of the program alone, VASP made r²SCAN+rVV10 single points on the same structures for 1099 steps of smaller fragments without spin. Its barriers differed from our DFT code's by a mean 0.004 eV (0.6% of their mean size), and by at most 0.03."], "outcome": "The top is a saddle that was converged on DFT's forces, with a negative curvature along its mode. DFT relaxations from its two sides gave the structures before and after it. Those could stop at 0.05 eV/Å, so either may be a shelf and no true minimum.", "top_above_the_reactants_eV": {"rev-vdW-DF2": 0.68, "r²SCAN+rVV10": 0.71, "optB88-vdW": 0.76, "RPBE": 0.93, "range": "0.25 eV, 32% of their mean size (0.08 eV without RPBE)"}, "top_above_the_free_molecule_eV": {"rev-vdW-DF2": 0.34, "r²SCAN+rVV10": 0.28, "optB88-vdW": 0.38, "RPBE": 1.17, "range": "0.89 eV, 164% of their mean size (0.10 eV without RPBE)", "signs": "agree"}, "reaction_energy_eV": {"rev-vdW-DF2": -0.1, "r²SCAN+rVV10": -0.13, "optB88-vdW": -0.01, "RPBE": 0.23, "range": "0.36 eV, 306% of their mean size (0.12 eV without RPBE)", "signs": "differ, but only by RPBE's"}, "rates": {"about": "By transition-state theory, at kT/h over the highest in free energy of the top and the two sides, with no tunnelling, diffusion or count of equivalent paths. Where two fragments meet, a constant is per site, and is to be multiplied by both coverages. The adsorbate's atoms vibrate harmonically on a rigid slab, with imaginary modes and those under 50 cm⁻¹ raised to that, which understates the entropy of what is loosely bound.", "°C": [200, 300, 400], "forward": {"rev-vdW-DF2_zero_point_change_to_the_top_eV": -0.14, "rev-vdW-DF2_prefactor_over_the_top_at_300_°C_per_s": "4.1e+11", "log10_rate_constant_per_s": {"rev-vdW-DF2": [5.9, 6.9, 7.6], "r²SCAN+rVV10": [5.5, 6.6, 7.4], "optB88-vdW": [5.0, 6.2, 7.0], "RPBE": [3.2, 4.7, 5.8], "range": [2.7, 2.2, 1.8], "range_without_RPBE": [0.9, 0.7, 0.6]}}, "backward": {"rev-vdW-DF2_zero_point_change_to_the_top_eV": 0.04, "rev-vdW-DF2_prefactor_over_the_top_at_300_°C_per_s": "1.5e+13", "log10_rate_constant_per_s": {"rev-vdW-DF2": [4.4, 5.9, 7.0], "r²SCAN+rVV10": [3.7, 5.4, 6.6], "optB88-vdW": [4.5, 6.0, 7.1], "RPBE": [5.3, 6.7, 7.7], "range": [1.6, 1.3, 1.1], "range_without_RPBE": [0.8, 0.6, 0.5]}}, "from_the_gas": {"about": "Of an ideal gas that is trapped at every collision, and then either leaves or takes this step, on 15 sites a nm².", "collisions_per_site_and_s_at_10_Pa": [15000.0, 13000.0, 12000.0], "log10_chance_per_collision": {"rev-vdW-DF2": [-5.6, -5.1, -4.7], "r²SCAN+rVV10": [-4.9, -4.5, -4.2], "optB88-vdW": [-6.0, -5.4, -4.9], "RPBE": [-14.5, -12.4, -10.9], "range": [9.6, 7.9, 6.7], "range_without_RPBE": [1.1, 0.9, 0.7]}}}, "in_rev-vdW-DF2": {"apart": {"C2H6*": "no bond to the slab", "C2H5*": "C to 1 Mo; H to 1 Mo", "H*": "H to 4 Mo"}, "along_the_path": {"before": {"eV_against_the_top_on_the_structures_mesh": -0.67, "parting_C5–H7_Å": 1.12, "bonded": "no bond to the slab"}, "top": {"eV_against_the_top_on_the_structures_mesh": 0.0, "parting_C5–H7_Å": 1.53, "bonded": "C to 1 Mo; H to 2 Mo"}, "after": {"eV_against_the_top_on_the_structures_mesh": -0.73, "parting_C5–H7_Å": 2.87, "bonded": "C to 1 Mo; H to 5 Mo"}}, "at_the_top": {"bonds_to_the_slab_Å": {"C5–Mo(s)": [2.38], "H7–Mo(s)": [1.81, 2.15]}, "own_bonds_Å": {"C1–H2": 1.1, "C1–H3": 1.1, "C1–H4": 1.12, "C1–C5": 1.52, "C5–H6": 1.1, "C5–H8": 1.1}, "bader_charge_e": -0.37, "bader_charges_e": {"C1": 0.02, "H2": 0.01, "H3": -0.01, "H4": -0.06, "C5": -0.21, "H6": 0.01, "H7": -0.14, "H8": 0.01}, "work_function_eV": {"clean": 4.15, "with_it": 3.89}, "d_band_centre_of_the_bonded_atoms_when_clean_eV": -0.3, "largest_move_of_a_slab_atom_Å": 0.14, "wavenumbers_cm-1": "992i 68 106 177 237 279 351 667 740 867 953 1002 1112 1182 1338 1392 1399 1449 1581 2749 2916 2931 2971 2990", "structure_Å": "C1 0.00 0.00 2.59; H2 -0.32 0.10 3.64; H3 1.03 0.38 2.51; H4 -0.67 0.70 2.04; C5 -0.13 -1.43 2.08; H6 0.50 -2.13 2.66; H7 0.92 -1.27 0.98; H8 -1.17 -1.78 2.16; Mo(s) -0.30 -1.81 -0.25; Mo(s) 2.59 -1.82 -0.27"}}, "notes": ["In RPBE the reactant lies above the free molecule at this structure, so that method's rates here mean little.", "No barrier was sought between the gas and its adsorbed state."], "run_times": ["a search for a fragment's poses with the learned potential PET-MAD (116 atoms): 176 s on 16 vCPUs (AMD EPYC).", "a search for a step's saddles with the learned potential PET-MAD (116 atoms): 1,918 s on 16 vCPUs (Intel Xeon).", "rev-vdW-DF2 search for a saddle and its ends in our DFT code, with the learned potential PET-MAD choosing the steps, 2 runs (116 atoms): 2,171 to 3,612 s each on 16 vCPUs (Intel Xeon).", "rev-vdW-DF2 relaxation of a slab in our DFT code (108 atoms): 56 s on 16 vCPUs (AMD EPYC).", "rev-vdW-DF2 single point on a slab in our DFT code, with a search for lower electronic states, 3 runs (108 to 116 atoms): 31 to 1,487 s each on 16 vCPUs (AMD EPYC, Intel Xeon).", "r²SCAN+rVV10 single point on a slab in our DFT code, with a search for lower electronic states, 2 runs (108 to 116 atoms): 227 to 605 s each on 16 vCPUs (AMD EPYC, Intel Xeon).", "optB88-vdW single point on a slab in our DFT code, with a search for lower electronic states, 2 runs (108 to 116 atoms): 77 to 95 s each on 16 vCPUs (AMD EPYC, Intel Xeon).", "RPBE single point on a slab in our DFT code, with a search for lower electronic states, 2 runs (108 to 116 atoms): 99 to 122 s each on 16 vCPUs (AMD EPYC, Intel Xeon).", "searches for saddles and their ends with a learned potential, and not DFT (116 atoms): 35 s on one shared H100.", "rev-vdW-DF2 force constants of an adsorbate by finite differences in our DFT code, 2 runs (116 atoms): 663 to 1,087 s each on 16 vCPUs (AMD EPYC, Intel Xeon)."]}